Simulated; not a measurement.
{"formula": "BaMg5Bi4", "space_group": "P-3m1", "property": "self-trapping of a carrier as a small polaron", "of": {"carrier": "hole"}, "method": {"name": "r²SCAN+rVV10 supercell at one k-point, searched from several distortions in PBEsol, with the carrier's self-interaction avoided by taking its energy from an orbital of the distorted, neutral cell and its forces from a run with a twentieth of it", "program": "VASP 6.6.1, with our DFT code for the permittivities", "known_error": "In 34 cases in oxides and halides, of which only three were free holes, it agreed with measurement on whether a carrier traps itself."}, "notes": ["A starting distortion around a single atom was calculated for Bi, and for no other element.", "Only a few of the crystal's bonds and sites were distorted, so a trap elsewhere isn't ruled out.", "The values leave out spin–orbit coupling.", "The remaining notes are on the crystal's structure and ground state.", "Without spin–orbit coupling, the gap in r²SCAN+rVV10 of a compound of Pb, Bi or Po can be far wider than the real one, as it is in PbTe and Bi₂Te₃.", "With spin–orbit coupling a gap in r²SCAN+rVV10 is usually too narrow, so it needn't be nearer the real one than the gap without."], "structure": {"cell": {"a": 4.756, "c": 15.643}, "sites": [["Ba", "1a", 0, 0, 0], ["Mg", "1b", 0, 0, 0.5], ["Mg", "2d", "1/3", "2/3", 0.2048], ["Mg", "2d", "1/3", "2/3", 0.67], ["Bi", "2d", "1/3", "2/3", 0.3962], ["Bi", "2d", "1/3", "2/3", 0.8581]], "relaxed_in": "r²SCAN+rVV10", "starting_structure": "a calculated one, made by putting other elements into a structure from the Materials Project or the Crystallography Open Database and relaxing it with the learned potential PET-OMat"}, "values": {"trapping_energy_eV": 0.0}, "ground_state": {"method": "r²SCAN+rVV10", "program": "our DFT code", "energy_above_hull_meV_per_atom": 7, "magnetic_order": "none"}, "notes_on_the_results": {"notes": ["The supercell has 60 atoms, and its images lie 9.5 Å apart. In that cell, at one mean-value k-point, away from Γ, VASP relaxed two starting distortions with PBEsol, in which none bound the hole, and then the likeliest of them with r²SCAN+rVV10. In r²SCAN+rVV10, at that k-point, the undistorted cell's highest filled orbital is 91% on Bi and 6% on Mg, counting only what lies within spheres about the atoms.", "No self-trapped hole was found. From the likeliest starting structure it spread too far to count as localised in both functionals, even when the forces that it exerts on the atoms were artificially increased. So the trapping energy is given as 0. A large polaron, wider than the cell, isn't ruled out."]}, "run_times": {"this_property": ["Our DFT code, r²SCAN single point, 2 runs (10 atoms): 6 s (36 k-points) and 8 s (144 k-points) on 4 vCPUs (AMD EPYC).", "Our DFT code, r²SCAN single point with band energies (10 atoms, 98 k-points, bands at 76 k-points): 11 s on 16 vCPUs (AMD EPYC).", "Our DFT code, r²SCAN single point with band energies, 3 runs (10 atoms, 98 k-points): from 8 s (bands at 5 k-points) to 12 s (bands at 26 k-points) on 4 vCPUs (AMD EPYC), summing to 31 s.", "Our DFT code, r²SCAN DFPT Γ-point phonons, permittivity and Born charges with their ground state (10 atoms, 144 k-points, 1,125-point k-mesh for the density and further k-points of its own for the field's response): 2.6 min on 16 vCPUs (AMD EPYC).", "pydefect, finite-size charge corrections: 4 s on 4 vCPUs (AMD EPYC)."]}}